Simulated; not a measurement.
{"formula": "Nb6MnAs2", "space_group": "P-62m", "property": "electric field gradients and quadrupole couplings", "method": {"name": "r²SCAN", "program": "dft", "known_error": "In our tests on 74 crystals, none a known magnet or with a U, 83 quadrupole couplings lay typically 10% from the measured ones, but small ones can be far off, and in four salts with nearly degenerate d orbitals Fe's Mössbauer splittings were mostly 1.6 to 3 times too large."}, "notes": ["The gradients are for atoms at rest. Vzz is the tensor's principal value of largest size. A coupling is the size of eQVzz/h, for the isotope's tabulated quadrupole moment Q (Stone, IAEA, INDC(NDS)-0833, 2021). A site's number counts its element's sites in the structure's order.", "The remaining notes are on the crystal's structure and ground state.", "r²SCAN can give a metal moments that are too large, or that the real one lacks, and can choose the wrong order."], "caution": "Some of these results are doubtful; see the notes after them.", "structure": {"cell": {"a": 7.12, "c": 3.412}, "sites": [["Nb", "3f", 0.4139, 0, 0], ["Nb", "3g", 0.7474, 0, 0.5], ["Mn", "1a", 0, 0, 0], ["As", "2d", "1/3", "2/3", 0.5]], "relaxed_in": "r²SCAN", "starting_structure": "a calculated one from the Alexandria database"}, "values": {"sites": {"Nb1": {"Vzz_1e21_V_per_m2": -9.35, "asymmetry": 0.88, "isotope": "93Nb", "quadrupole_coupling_size_MHz": 72.4, "highest_NQR_line_MHz": 11.3}, "Nb2": {"Vzz_1e21_V_per_m2": 4.7, "asymmetry": 0.6, "isotope": "93Nb", "quadrupole_coupling_size_MHz": 36.4, "highest_NQR_line_MHz": 5.89}, "Mn": {"Vzz_1e21_V_per_m2": 3.82, "asymmetry": 0.02, "isotope": "55Mn", "quadrupole_coupling_size_MHz": 30.5, "highest_NQR_line_MHz": 9.15}, "As": {"Vzz_1e21_V_per_m2": 1.31, "asymmetry": 0.01, "Vzz_axis": "along c", "isotope": "75As", "quadrupole_coupling_size_MHz": 9.88, "highest_NQR_line_MHz": 4.94}}}, "ground_state": {"method": "r²SCAN", "program": "dft", "energy_above_hull_meV_per_atom": 67, "magnetic_order": "antiferromagnetic"}, "notes_on_the_results": {"notes": ["By Löwdin's projections, As's p orbital along the axis of Vzz holds 1.21 electrons, and the two across it 1.23 each on average. These counts move charge from anions to cations, so they compare only between sites with like neighbours, and to about 0.03 electron. In our tests an imbalance of under 0.2 electron followed the gradient poorly.", "At Nb1, Nb2 and Mn, a coarser mesh of k-points may change the gradient by up to a quarter, or by 0.04 × 10²¹ V/m² where it is small.", "The gradients are those of the magnetic state, whose order, uneven filling of the orbitals or slight distortion can give a site a gradient or an asymmetry that the structure's symmetry forbids. Where it makes a site's atoms differ, the largest is given. Vzz runs from +1.26 to +1.31 at As. An NQR line leaves out the hyperfine field of that order, which would split it.", "Where the asymmetry is near 1, Vzz's sign and axis say little."]}, "run_times": {"this_property": ["r²SCAN single point with electric field gradients, 2 runs (36 atoms, spin-polarised): 4.8 min (84 k-points) and 9.0 min (192 k-points) on 16 vCPUs (AMD EPYC).", "r²SCAN single point (36 atoms, 180 k-points, spin-polarised): 11 min on 16 vCPUs (AMD EPYC).", "Together these used 6.6 vCPU-hours."]}}